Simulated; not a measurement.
{"formula": "TiNi14Zn", "space_group": "P4/mmm", "property": "relaxed structure and formation energy", "method": {"name": "r²SCAN", "program": "dft", "known_error": "On magnetic metals in our tests, it missed measured formation enthalpies by 0.08 eV per atom and volumes by 2% on average. Its competing phases and elements may have used any of our builds. Put on one zero, their energies agreed within 0.13 meV per atom in nine of ten, but about one magnetic run in fifty ended in another state."}, "notes": ["A learned potential took the relaxation's first steps, and DFT finished it. No distortion of lower symmetry was looked for, except any that an order of spins or orbitals brings, so the crystal may be unstable against one.", "The hull is built from a list of measured and predicted phases of these elements, in the same method. Most of those were relaxed by a learned potential and then loosely by DFT, which in a few left the potential's cell as it was.", "In our tests the cohesive energies of 22 transition metals missed by 0.4 eV per atom on average, and a compound carries its elements' errors in proportion.", "The states at the Fermi level are averaged over about 0.1 eV.", "A label such as Ni1 counts that element's sites, in the structure's order.", "The formation energy is relative to ω-Ti (lower in r²SCAN than its usual form), ferromagnetic fcc Ni and hcp Zn.", "Our list of phases has no other structure of this formula, so none was compared.", "r²SCAN can give a metal moments that are too large, or that the real one lacks, and can choose the wrong order."], "structure": {"cell": {"a": 4.97, "c": 7.052}, "sites": [["Ti", "1a", 0, 0, 0], ["Ni", "1b", 0, 0, 0.5], ["Ni", "1d", 0.5, 0.5, 0.5], ["Ni", "2e", 0, 0.5, 0.5], ["Ni", "2f", 0, 0.5, 0], ["Ni", "8r", 0.2503, 0.2503, 0.2566], ["Zn", "1c", 0.5, 0.5, 0]], "relaxed_in": "r²SCAN", "before_relaxation": {"source": "a calculated one from the Alexandria database", "space_group": "P4/mmm", "cell": {"a": 5.03, "c": 7.118}, "sites": [["Ti", "1a", 0, 0, 0], ["Ni", "1b", 0, 0, 0.5], ["Ni", "1d", 0.5, 0.5, 0.5], ["Ni", "2e", 0, 0.5, 0.5], ["Ni", "2f", 0, 0.5, 0], ["Ni", "8r", 0.2499, 0.2499, 0.2561], ["Zn", "1c", 0.5, 0.5, 0]]}}, "values": {"formation_energy_eV_per_atom": -0.111, "energy_above_hull_meV_per_atom": 38, "cohesive_energy_eV_per_atom": 4.57, "band_gap_eV": 0.0, "states_at_fermi_level_per_eV_per_atom": 1.07, "unenhanced_sommerfeld_coefficient_mJ_per_K2_per_mol_of_atoms": 2.52, "density_g_per_cm3": 8.91, "volume_Å3_per_atom": 10.89, "magnetic_order": "ferromagnetic", "kind_of_order_is_decided_in_this_method": true, "net_moment_μB_per_formula_unit": 7.66, "dimensions_of_bonding": 3, "is_polar": false, "nearest_neighbours_Å": {"Ni–Ni": 2.45, "Ni–Zn": 2.49, "Ti–Ni": 2.49}, "neighbours": {"Ti": "12 Ni (4 at 2.49 and 8 at 2.52 Å) [cuboctahedron]", "Ni1, Ni2 and Ni3": "12 Ni at 2.45 to 2.49 Å [cuboctahedron]", "Ni4": "2 Ti at 2.49 Å, 2 Zn at 2.49 Å and 8 Ni at 2.52 Å [cuboctahedron]", "Ni5": "10 Ni at 2.45 to 2.52 Å, 1 Zn at 2.52 Å and 1 Ti at 2.52 Å [cuboctahedron]", "Zn": "12 Ni (4 at 2.49 and 8 at 2.52 Å) [cuboctahedron]"}, "shortest_distances_of_other_pairs_Å": {"Ti–Zn": 3.51}, "lowest_mixture_of_other_formulas": [{"formula": "Ni", "share_of_atoms": 0.583}, {"formula": "Ti3Ni12Zn", "space_group": "P4/mmm", "share_of_atoms": 0.333, "formation_energy_eV_per_atom": -0.381, "structure_is_from": "Alexandria"}, {"formula": "NiZn", "space_group": "P4/mmm", "share_of_atoms": 0.083, "formation_energy_eV_per_atom": -0.254, "structure_is_from": "the Materials Project"}], "energy_above_that_mixture_meV_per_atom": 38}, "notes_on_the_results": {"notes": ["The relaxed crystal is itself among the listed phases, one from Alexandria."]}, "run_times": {"relaxation_and_ground_state": ["The learned potential PET-OMat, first guess at the structure, which DFT may not use (16 atoms): 9 s on 4 vCPUs (AMD EPYC).", "r²SCAN single point, 11 runs (16 atoms): from 29 s (64 k-points, spin-polarised) to 1.8 min (256 k-points, spin-polarised, light settings) on 4 vCPUs (Intel Xeon), summing to 14 min.", "r²SCAN single point, 4 runs (spin-polarised): from 22 s (16 atoms, 1,176 k-points) to 2.6 min (32 atoms, 588 k-points) on 16 vCPUs, summing to 4.7 min.", "r²SCAN relaxation, 3 runs: from 12 s (16 atoms, 216 k-points, spin-polarised, 5 steps) to 37 s (32 atoms, 128 k-points, spin-polarised, 4 steps) on 16 vCPUs (AMD EPYC), summing to 63 s.", "r²SCAN single point with band energies (16 atoms, 1,176 k-points, bands at 144 k-points, spin-polarised): 37 s on 16 vCPUs (AMD EPYC).", "Together these used 2.6 vCPU-hours."]}}